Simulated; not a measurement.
{"formula": "Pd3AuSn", "space_group": "Cmcm", "property": "orbital make-up of the electronic states", "method": {"name": "r²SCAN, with Löwdin's projections of the states", "program": "our DFT code", "known_error": "In our tests on 61 crystals, our DFT code and VASP agreed within 0.05 eV on a centre and 1 point on a share nine times in ten, but another choice of orbitals often changes a share by 10 to 60% of itself, and typically moves a centre by 0.1 eV, or by 0.3 for an early metal's d and 0.7 for a metal's p."}, "notes": ["Our DFT code projects the states on free atoms' orbitals, made orthogonal by Löwdin's method, and our own script averages over energy, so counts and shares are approximate.", "A shell's centre is the mean energy of the middle 80% of its filled states, over all its element's atoms, and its marks are the means around their 10% and 90% points. Its count includes its share of the bonds, so a formally empty shell has one too.", "Energies are from the Fermi level, and states are counted down to −12 eV, or −17 for Sn 5s and Sn 5p. A shell may have gaps between its marks, so its centre is a mean and needn't be a level. Weight in a distant band can pull a mark far out, and the centre too.", "Densities of states are of both spins, and are converged to about 5%, except beside narrow peaks and in dips. Those at the Fermi level are averaged over about 0.1 eV, so beside a steep edge they take in its tail.", "The rest of the states lies in shells that aren't named, such as most elements' outer s, or in no orbital, as between the atoms. Most metals' empty p shells aren't projected on, so their neighbours' counts and shares take in part of that weight.", "These states are calculated without spin–orbit coupling, which would split Au 5d and Sn 5p."], "values": {"filled_shells": {"Pd 4d": {"electrons_per_atom": 9.4, "centre_eV": -2.65, "lower_mark_eV": -4.9, "upper_mark_eV": -1.0}, "Au 5d": {"electrons_per_atom": 9.7, "centre_eV": -4.51, "lower_mark_eV": -5.7, "upper_mark_eV": -2.0}, "Sn 5s": {"electrons_per_atom": 1.4, "centre_eV": -7.81, "lower_mark_eV": -9.5, "upper_mark_eV": -1.6}, "Sn 5p": {"electrons_per_atom": 2.5, "centre_eV": -4.01, "lower_mark_eV": -6.2, "upper_mark_eV": -0.8}}, "states_at_the_fermi_level_per_eV_per_atom": 0.35, "mean_states_per_eV_per_atom_in_ranges_from_the_fermi_level": {"−1.5 to 0 eV": 1.04, "−0.3 to 0 eV": 0.46, "0 to 0.3 eV": 0.38, "0 to 1.5 eV": 0.36}, "shares_at_the_fermi_level_percent": {"Pd 4d": 51, "Sn 5p": 22, "Au 5d": 6, "Sn 5s": 5, "the rest": 17}, "states_at_the_fermi_level_per_eV_per_atom_of_its_element": {"Pd 4d": 0.3, "Au 5d": 0.098, "Sn 5s": 0.088, "Sn 5p": 0.38}}, "structure": {"cell": {"a": 4.569, "b": 12.863, "c": 5.733}, "sites": [["Pd", "4c", 0, 0.0018, 0.25], ["Pd", "8f", 0, 0.188, 0.5023], ["Au", "4c", 0, 0.382, 0.25], ["Sn", "4c", 0, 0.6218, 0.25]], "relaxed_in": "r²SCAN", "starting_structure": "a calculated one from the Alexandria database"}, "ground_state": {"method": "r²SCAN", "program": "our DFT code", "energy_above_hull_meV_per_atom": 92, "magnetic_order": "none"}, "notes_on_the_results": {"notes": ["Within 1.5 eV of the Fermi level the density of states, per eV and atom and averaged over about 0.1 eV, is highest (2.09) at −1.35 eV. Within 1.5 eV of the Fermi level it is lowest (0.29) at +0.70 eV."]}, "run_times": {"this_property": ["Our DFT code, r²SCAN single point with density of states (10 atoms, 384 k-points, 2,700-point k-mesh for the density of states): 46 s on 16 vCPUs (Intel Xeon)."]}}